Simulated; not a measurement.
{"formula": "NiBr2", "space_group": "R-3m", "property": "relaxed structure and formation energy", "method": {"name": "r²SCAN+U+rVV10 (U = 2.4 eV on Ni)", "program": "dft", "known_error": "On oxides and halides with a U in our tests, it missed measured formation enthalpies by 0.03 eV per atom and volumes by 2% on average. Its competing phases and elements may have used any of our builds. Put on one zero, their energies agreed within 0.13 meV per atom in nine of ten, but about one magnetic run in fifty ended in another state."}, "notes": ["A learned potential took the relaxation's first steps, and DFT finished it. No distortion of lower symmetry was looked for, except any that an order of spins or orbitals brings, so the crystal may be unstable against one.", "The hull is built from a list of measured and predicted phases of these elements, in the same method. Most of those were relaxed by a learned potential and then loosely by DFT, which in a few left the potential's cell as it was.", "The energies of the metals with a U, and of O₂, F₂ and Cl₂, each have a shift that is fitted to measured formation enthalpies.", "The formation energy is relative to Ni's fitted energy and solid Br₂.", "Its gap is called direct or indirect in the zone of the magnetic cell, which is twice as large as the crystal's primitive cell and folds its bands.", "In our tests on five chlorides and bromides, the gap in r²SCAN with a U was up to 1.5 eV too narrow.", "r²SCAN+U+rVV10 can choose the wrong magnetic order, or give one to a crystal that really has none."], "caution": "Some of these results are doubtful; see the notes after them.", "values": {"formation_energy_eV_per_atom": -0.667, "energy_above_hull_meV_per_atom": 0, "band_gap_eV": 2.5, "gap_is_direct": false, "least_direct_gap_eV": 2.62, "density_g_per_cm3": 5.11, "volume_Å3_per_atom": 23.67, "magnetic_order": "antiferromagnetic", "kind_of_order_is_decided_in_this_method": true, "net_moment_μB_per_formula_unit": 0.0, "dimensions_of_bonding": 2, "is_polar": false, "nearest_neighbours_Å": {"Ni–Br": 2.55}, "neighbours": {"Ni": "6 Br at 2.55 Å [NiBr₆ octahedron]", "Br": "3 Ni at 2.55 Å"}, "shortest_distances_of_other_pairs_Å": {"Ni–Ni": 3.66}, "lowest_mixture_of_other_formulas": [{"formula": "NiBr3", "space_group": "R-3", "share_of_atoms": 0.889, "formation_energy_eV_per_atom": -0.336, "structure_is_by_analogy": true}, {"formula": "Ni", "share_of_atoms": 0.111}], "energy_above_that_mixture_meV_per_atom": -368}, "measured": ["Measured at an unlisted temperature: a = 3.708 Å and c = 18.300 Å (Wyckoff, Crystal Structures, volume 1, 1963; COD 9009131). The relaxed volume is 2.3% smaller. In the measured cell, the relaxed fractional coordinates put every atom within 0.01 Å of its measured place.", "The measured enthalpy of formation is −0.732 eV per atom, at 298 K, by solution calorimetry, taken here to be of the form with space group R-3m (Stuve et al., Bureau of Mines Report of Investigations 8271, 1978). Measured enthalpies take bromine as liquid, and the calculation as solid.", "The measured band gap is 3.5 eV, a charge-transfer gap, at 100 K, by photoconductivity, on a single crystal, taken here to be of the form with space group R-3m (Ronda et al., Physical Review B, 1987).", "The measured magnetic order is antiferromagnetic, in a helical pattern, at 4.2 K, by inelastic neutron scattering (Régnault et al., Journal de Physique, 1982).", "The measured ordered moment of its Ni atoms is 2 μB (quoted by McGuire, arXiv:1704.08225, 2017).", "The measured Néel temperature is 45 K, by magnetic susceptibility, on a single crystal (Occhialini et al., arXiv:2404.10818, 2024).", "Another published value of the Néel temperature is 52 K (quoted by McGuire, arXiv:1704.08225, 2017).", "The measured direction of the moments is in the basal plane, by neutron diffraction (quoted by Xu et al., arXiv:2611.07597, 2026).", "The measured Weiss temperature is 51 K, along c, from the magnetic susceptibility, on a single crystal (Rai et al., arXiv:1902.04039, 2019).", "The measured Weiss temperature is 48 K, in the basal plane, from the magnetic susceptibility, on a single crystal (Rai et al., arXiv:1902.04039, 2019).", "The measured top of the magnon band is 28.5 meV, at 3 K, by inelastic neutron scattering, on a single crystal (Xu et al., arXiv:2611.07597, 2026).", "The measured heat capacity is 25.18 J/(K·mol of atoms), at 303 K, by adiabatic calorimetry (Stuve et al., Bureau of Mines Report of Investigations 8271, 1978).", "The measured standard entropy is 40.81 J/(K·mol of atoms), at 298 K, by adiabatic calorimetry (Stuve et al., Bureau of Mines Report of Investigations 8271, 1978).", "A measured enthalpy of formation is usually for about 298 K, and from the elements in their standard states. It includes zero-point motion and the heat that the compound and its elements take up from 0 K, which a calculated formation energy leaves out.", "A measured gap includes the effects of vibrations and of spin–orbit coupling, which usually narrow it, and an optical one is lower again by the exciton's binding. Where the gap is indirect, a value that isn't said to be direct or indirect may be the lowest direct gap.", "A real order can be non-collinear, or repeat over a longer distance than any of the few arrangements that are calculated.", "An ordered moment that is measured by neutrons includes the orbital part, and in an antiferromagnet is lowered by zero-point fluctuations of the spins, while a calculated one is the spin within a sphere.", "Measured: density 5.1 g/cm³.", "Measured: density 5.098 g/cm³ (300 K).", "Measured: formation enthalpy -212 kJ/mol (298 K).", "Measured: formation enthalpy -50.7 kcal/mol (298 K).", "Measured: formation enthalpy -212 kJ/mol (298.15 K, solution calorimetry in HCl).", "Measured: volume 24.21 Å³/atom (diffraction)."], "structure": {"cell": {"a": 3.658, "c": 18.377}, "sites": [["Ni", "3a", 0, 0, 0], ["Br", "6c", 0, 0, 0.2554]], "relaxed_in": "r²SCAN+U+rVV10 (U = 2.4 eV on Ni)", "before_relaxation": {"source": "a measured one from the Crystallography Open Database", "space_group": "R-3m", "cell": {"a": 3.708, "c": 18.3}, "sites": [["Ni", "3a", 0, 0, 0], ["Br", "6c", 0, 0, 0.255]]}}, "notes_on_the_results": {"notes": ["Through its 6 Br, Ni shares edges with 6 Ni.", "The strongest bonds, judged by their lengths, form layers, and the shortest contact between those is Br–Br at 3.89 Å.", "Another structure of this formula, one built by analogy with a form of CoBr₂, in space group P-3m1, lies 1 meV per atom above the crystal, which counts as a tie, and has nearly the same volume.", "The lowest calculated mixture of competing phases rests on the fitted energy of Ni, with which that metal's compounds are usually off by 0.1 eV for each of its atoms, and seldom by over 0.3. Alloys and other metal-rich compounds of Ni are left out in r²SCAN+U+rVV10, and one of them might lower the mixture.", "Occupations of the d shells' natural orbitals, out of 1 for each spin, with U = 2.4 eV on Ni: Ni, majority 1.00 × 5 and minority 1.00 × 3, 0.20 × 2."]}, "run_times": {"relaxation_and_ground_state": ["r²SCAN+U+rVV10 single point, 8 runs: from 4 s (3 atoms, 196 k-points, light settings) to 8 s (6 atoms, 100 k-points, spin-polarised, light settings) on 4 vCPUs (AMD EPYC), summing to 44 s.", "r²SCAN+U+rVV10 single point, 3 runs (12 atoms, 64 k-points, spin-polarised, light settings): 5 to 8 s each on 16 vCPUs (AMD EPYC), summing to 19 s.", "r²SCAN+U+rVV10 relaxation, 3 runs (3 atoms, spin-polarised): from 7 s (196 k-points, 2 steps) to 13 s (196 k-points, 7 steps) on 4 vCPUs (AMD EPYC), summing to 29 s.", "r²SCAN+U+rVV10 relaxation, 2 runs (spin-polarised): 7 s (3 atoms, 578 k-points, 2 steps) and 10 s (6 atoms, 289 k-points, 5 steps) on 16 vCPUs (AMD EPYC).", "r²SCAN+U+rVV10 single point with band energies, 2 runs (6 atoms, 289 k-points, spin-polarised): 7 s (bands at 47 k-points) and 8 s (bands at 60 k-points) on 16 vCPUs (AMD EPYC).", "r²SCAN+U+rVV10 single point with band energies (6 atoms, 289 k-points, bands at 26 k-points, spin-polarised): 12 s on 4 vCPUs (AMD EPYC).", "Together these used 19 vCPU-minutes."]}}